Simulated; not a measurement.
{"formula": "Sr4Fe3ReO12", "space_group": "Im-3m", "property": "relaxed structure and formation energy", "method": {"name": "r²SCAN+U (U = 2.5 eV on Fe)", "program": "dft", "known_error": "On oxides and halides with a U in our tests, it missed measured formation enthalpies by 0.03 eV per atom and volumes by 1% on average. Its competing phases and elements may have used any of our builds. Put on one zero, their energies agreed within 0.13 meV per atom in nine of ten, but about one magnetic run in fifty ended in another state."}, "notes": ["A learned potential took the relaxation's first steps, and DFT finished it. No distortion of lower symmetry was looked for, except any that an order of spins or orbitals brings, so the crystal may be unstable against one.", "The values with spin–orbit coupling rest on a further run, with no atom moved and the spins started along c. All the others leave it out.", "The hull is built from a list of measured and predicted phases of these elements, in the same method. Most of those were relaxed by a learned potential and then loosely by DFT, which in a few left the potential's cell as it was.", "The energies of the metals with a U, and of O₂, F₂ and Cl₂, each have a shift that is fitted to measured formation enthalpies.", "A label such as O1 counts that element's sites, in the structure's order.", "The formation energy is relative to fcc Sr (ferromagnetic in r²SCAN, unlike the real metal; the moments lower that metal by about 8 meV per Sr atom), Fe's fitted energy, hcp Re and O₂'s fitted energy.", "Our list of phases has no other structure of this formula, so none was compared.", "The relaxed crystal is itself among the listed phases, one from the Materials Project.", "In our tests on oxides, the gap in r²SCAN with a U missed measured ones by 0.5 eV on average, and was about as often too wide as too narrow.", "With spin–orbit coupling a gap in r²SCAN+U is usually too narrow, so it needn't be nearer the real one than the gap without.", "r²SCAN+U can choose the wrong magnetic order, or give one to a crystal that really has none."], "caution": "Some of these results are doubtful; see the notes after them.", "structure": {"cell": {"a": 7.89}, "sites": [["Sr", "8c", 0.25, 0.25, 0.25], ["Fe", "6b", 0, 0.5, 0.5], ["Re", "2a", 0, 0, 0], ["O", "12d", 0.25, 0, 0.5], ["O", "12e", 0.2357, 0, 0]], "relaxed_in": "r²SCAN+U (U = 2.5 eV on Fe)", "before_relaxation": {"source": "a calculated one from the Materials Project", "space_group": "Im-3m", "cell": {"a": 7.971}, "sites": [["Sr", "8c", 0.25, 0.25, 0.25], ["Fe", "6b", 0, 0.5, 0.5], ["Re", "2a", 0, 0, 0], ["O", "12d", 0.25, 0, 0.5], ["O", "12e", 0.237, 0, 0]]}}, "values": {"formation_energy_eV_per_atom": -2.439, "energy_above_hull_meV_per_atom": 13, "band_gap_eV": 0.69, "density_g_per_cm3": 6.06, "volume_Å3_per_atom": 12.28, "magnetic_order": "antiferromagnetic", "kind_of_order_is_decided_in_this_method": true, "net_moment_μB_per_formula_unit": 0.0, "formation_energy_with_spin_orbit_eV_per_atom": -2.435, "band_gap_with_spin_orbit_eV": 0.56, "dimensions_of_bonding": 3, "is_polar": false, "nearest_neighbours_Å": {"Re–O": 1.86, "Fe–O": 1.97, "Sr–O": 2.79}, "neighbours": {"Sr": "12 O at 2.79 Å [SrO₁₂ cuboctahedron]", "Fe": "6 O (4 at 1.97 and 2 at 2.08 Å) [FeO₆ octahedron]", "Re": "6 O at 1.86 Å [ReO₆ octahedron]", "O1": "2 Fe at 1.97 Å (180° apart) and 4 Sr at 2.79 Å", "O2": "1 Re at 1.86 Å, 1 Fe at 2.08 Å (Re–O–Fe 180°) and 4 Sr at 2.79 Å"}, "shortest_distances_of_other_pairs_Å": {"Sr–Fe": 3.42, "Sr–Re": 3.42, "Sr–Sr": 3.95, "Fe–Fe": 3.95, "Fe–Re": 3.95}, "lowest_mixture_of_other_formulas": [{"formula": "Sr5Re2O12", "space_group": "R-3c", "share_of_atoms": 0.475, "formation_energy_eV_per_atom": -2.775, "structure_is_from": "the Materials Project"}, {"formula": "Sr2Fe2O5", "space_group": "Ima2", "share_of_atoms": 0.338, "formation_energy_eV_per_atom": -2.415}, {"formula": "Fe2O3", "space_group": "R-3c", "share_of_atoms": 0.188, "formation_energy_eV_per_atom": -1.703, "structure_is_from": "the Materials Project"}], "energy_above_that_mixture_meV_per_atom": 13}, "notes_on_the_results": {"notes": ["Through its 12 O, Sr shares faces with 6 Sr, 6 Fe and 2 Re, and corners with 12 Sr. Through its 6 O, Fe shares faces with 8 Sr, and corners with 4 Fe (Fe–O–Fe 180°) and 2 Re. Through its 6 O, Re shares faces with 8 Sr, and corners with 6 Fe.", "Occupations of the d shells' natural orbitals, out of 1 for each spin, with U = 2.5 eV on Fe: Fe, majority 1.00 × 2, 0.99 × 2, 0.98 and minority 0.32, 0.19, 0.11 × 3.", "Whether the band gap is direct is left open, since the calculated cell, of 40 atoms, is nearly 8 copies of a smaller one, whose bands it folds together.", "Its band edges weren't searched for again with spin–orbit coupling, so its gap with that may be too wide."]}, "run_times": {"relaxation_and_ground_state": ["r²SCAN+U single point, 9 runs (20 atoms): from 8 s (32 k-points, spin-polarised) to 28 s (5×5×5 k-mesh, spin-polarised, light settings) on 4 vCPUs, summing to 2.8 min.", "r²SCAN+U single point, 6 runs (spin-polarised): from 13 s (40 atoms, 54 k-points, light settings) to 27 s (40 atoms, 5×5×5 k-mesh) on 16 vCPUs (Intel Xeon), summing to 1.9 min.", "r²SCAN+U search for the lowest filling of the orbitals (20 atoms, 3×3×3 k-mesh, spin-polarised, light settings): 32 s on 4 vCPUs (Intel Xeon).", "r²SCAN+U relaxation, 2 runs (spin-polarised, 5 steps): 16 s (20 atoms, 6×6×6 k-mesh) and 17 s (40 atoms, 54 k-points) on 16 vCPUs (Intel Xeon).", "r²SCAN+U single point with band energies, 3 runs (40 atoms, spin-polarised): from 19 s (5×5×5 k-mesh, bands at 4 k-points) to 37 s (5×5×5 k-mesh, bands at 20 k-points) on 16 vCPUs (Intel Xeon), summing to 76 s.", "r²SCAN+U+SOC single point with band energies (40 atoms, 32 k-points, bands at 7 k-points): 58 s on 16 vCPUs (Intel Xeon).", "Together these used 89 vCPU-minutes."]}}